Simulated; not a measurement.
{"subject": "Diffusion of one Co adatom on Ta(110) with Mg in a quarter of its top layer", "series": ["Adatoms on Ta(110) with Mg in a quarter of its top layer, in which the adatom changes", "Co adatoms on Ta(110), with a solute in a quarter of its top layer, in which the solute changes"], "substrate": "The cell has Mg₄Ta₆₀ and one adatom, in 11.41 × 11.41 Å at 109°, and is 22.5 Å high. It was cut from the bcc crystal (a = 3.294 Å in r²SCAN+rVV10), with close-packed rows along x, and its lowest 32 atoms are held. The added element's arrangement is a chosen model, p(2×2), and wasn't compared with others, such as mixed, clustered or misfitted ones. The clean slab was relaxed in each semilocal method, also from one random shake, which found nothing lower by over 0.02 eV. No other reconstruction was tried, whatever the real face does.", "method": {"r²SCAN+rVV10": "Plane-wave PAW in the DFT code, with a cutoff of 510 eV (the middle of a smooth one), 3 × 3 k-points centred on Γ, Gaussian smearing of 0.15 eV extrapolated to zero, and a dipole correction. Spin is collinear, with a free moment. Each site and saddle is converged to 0.03 eV/Å on DFT's own forces, and each saddle's DFT curvature along its path is negative or nearly zero, unless a doubt says otherwise. Forces had an SCF tolerance of 1e-6 eV an atom, which is looser than the default. Each energy had the default, and the program's search for lower electronic states.", "PBEsol": "Converged in the same way at its own lattice constant (-0.4%), with a cutoff of 420 eV. Its points began at r²SCAN+rVV10's, and it had no search of its own for other sites or paths.", "RPBE": "Converged in the same way at its own lattice constant (+1.4%), with a cutoff of 420 eV. Its points began at r²SCAN+rVV10's, and it had no search of its own for other sites or paths.", "search": "The learned potential PET-OMat-S v1.0.0, corrected to this case's 40 r²SCAN+rVV10 points, proposed the structures. From 13 unlike places it found 2 sites and traced 5 paths between sites, and 2 exchanges with one surface atom, of which DFT followed the lowest if it came within about 0.6 eV of the hops. Every energy here is DFT's, but which sites a saddle joins, and the stability of each point in other directions, rest on that corrected potential.", "left_out": "The energies have no zero-point or thermal part, and no spin–orbit coupling. The cell is neutral, and the surface has no defects but those named."}, "known_errors": ["No measurement on a strained, capped, alloyed or partly covered metal was compared. Against 87 measured barriers on flat faces, mostly of metals, r²SCAN+rVV10's median error is 26% (0.08 eV), more often too high than too low, which misses our mark of 20%. Between cases that share an adatom or a substrate and differ by over 0.1 eV, it has the right order in 169 of 186 pairs, with a mean error of 47% of the mean difference. The measurements have errors too, and those of different laboratories sometimes differ severalfold. On the 67 that all three have, the median errors are 25% in r²SCAN+rVV10, 26% in PBEsol and 19% in RPBE.", "Against 26 measured adsorption energies of metal atoms, nearly all on metals, r²SCAN+rVV10's median error is 26% (0.53 eV; always guessing the measured median gives 15%), and it binds too strongly in 21. That misses our mark of 10%.", "A harder search from other starts, begun on another potential, was made for 24 random cases of this sort. It changed none of 31 barriers by over 0.03 eV, and 2 more had a value in only one of the searches. Rearranged structures are only met by chance, and it met one over 0.1 eV below the usual search's lowest in 1 of those cases. In one its lowest site was 1.6 eV (20%) higher.", "In 15 random cases on flat metals, two more layers with a finer k-mesh and more vacuum changed barriers by a mean of 0.01 eV (2% of their mean size) and at most 0.03 eV, and adsorption energies by a mean of 0.04 eV (1% or less of their mean size) and at most 0.14 eV. In 1 case the larger cell gave no barrier. In one more the two cells' lowest sites were unlike structures, 2.8 eV apart.", "In 11 random cases on flat metals, a wider cell changed barriers by a mean of 0.01 eV (3% of their mean size) and at most 0.07 eV, and adsorption energies by a mean of 0.04 eV (1% of their mean size) and at most 0.11 eV. In one more the two cells' lowest sites were unlike structures, 1.1 eV apart."], "meanings": "An adsorption energy is from the clean slab and the free atom, and is negative where the atom binds. A barrier for hopping is the highest saddle on the lowest route that was found from the adatom's lowest site to a copy of it, less that site's energy. A structure counts as rearranged, and not as a site, if an atom of the slab has left its place, or if the adatom lies over 2 Å below where it would touch the slab from above (by covalent radii). In an exchange the adatom takes a surface atom's place, and that atom becomes the adatom. Its barrier also counts from the lowest site.", "energies_eV": {"barrier for hopping, in the easiest direction": {"r²SCAN+rVV10": 1.166, "PBEsol": 1.637, "RPBE": 1.42}, "barrier for exchange with a surface atom": {"r²SCAN+rVV10": 1.089, "PBEsol": 0.981, "RPBE": 1.097}, "adsorption energy": {"r²SCAN+rVV10": -4.595, "PBEsol": -5.681, "RPBE": -4.441}, "energy after an exchange, from the adatom's lowest site": {"r²SCAN+rVV10": -1.399}}, "agreement_between_methods": ["The barrier for hopping spans 0.471 eV among these 3 methods, or 33% of their mean size.", "The adsorption energy spans 1.240 eV among these 3 methods, or 25% of their mean size.", "Of the easiest hop and exchange, exchange is lower in r²SCAN+rVV10, PBEsol and RPBE.", "They agree on the sign of each energy that more than one of them gives."], "rates_per_second": {"about": "At 25, 100, 250 and 400 °C, for crossing one copy of that saddle from the site that its barrier counts from, by transition-state theory with no tunnelling or recrossing. Every method takes r²SCAN+rVV10's prefactors, which treat the adatom alone, on a held slab, as a quantum harmonic oscillator. The prefactors haven't been checked against measurements, and an error of 0.1 eV in a barrier changes a rate 49-fold at 25 °C and 5.6-fold at 400 °C.", "hopping, in the easiest direction": {"prefactor": "5.7e12, 5.6e12, 5.6e12, 5.6e12 (from vibrations of 3.6, 4.1 and 5.7 THz at the site, and 2.7 and 5.7 THz across the saddle)", "r²SCAN+rVV10": "1.1e-7, 1.0e-3, 3.3e1, 1.0e4", "PBEsol": "1.2e-15, 4.4e-10, 9.5e-4, 3.1e0", "RPBE": "5.7e-12, 3.7e-7, 1.2e-1, 1.3e2", "fastest_over_slowest": "9.2e7, 2.3e6, 3.4e4, 3.4e3"}, "exchange with a surface atom": {"prefactor": "5.7e12, 5.6e12, 5.6e12, 5.6e12 (assumed to be that for hopping in the easiest direction, so these rates may be tenfold off or more)", "r²SCAN+rVV10": "2.2e-6, 1.1e-2, 1.8e2, 3.9e4", "PBEsol": "1.5e-4, 3.2e-1, 2.0e3, 2.5e5", "RPBE": "1.6e-6, 8.6e-3, 1.5e2, 3.4e4", "fastest_over_slowest": "91, 37, 13, 7.4"}}, "routes_in_r²SCAN+rVV10": {"barrier for hopping, in the easiest direction": "Routes of this height span the whole plane. On the corrected potential one of them has 2 moves, of 2.4 and 3.3 Å, and advances by (-5.7, 0.0) Å.", "barrier for exchange with a surface atom": "On the corrected potential the Mg atom that is pushed out ends 2.9 Å from where the adatom was."}, "sites_and_saddles_in_r²SCAN+rVV10": {"lowest site": {"place": "0.3 Å from a threefold site", "nearest_neighbours_A": "2 Ta at 2.44, 1 Ta at 2.49", "height_over_the_clean_slab's_outermost_atom_A": 1.07, "most_displaced_atom_of_the_slab": "Mg, by 0.09 Å", "adatom's_Bader_charge_e": -0.87, "adatom's_Hirshfeld_moment_muB": 1.45, "cell's_moment_muB": 0.97, "change_in_the_work_function_eV": -0.11, "atoms_around_the_adatom_A": "Co 0.00 0.00 0.00; Ta -0.62 -1.59 -1.74; Ta 1.29 1.12 -1.74; Ta -1.61 1.14 -1.53; Mg 2.21 -1.56 -1.00; Ta 0.32 -0.23 -3.92; Mg -3.47 -1.57 -1.03; Mg 0.33 3.80 -1.03"}, "saddle of the hop": {"energy_over_the_lowest_site_eV": 1.166, "place": "0.7 Å from a short bridge", "nearest_neighbours_A": "1 Ta at 2.35", "height_over_the_clean_slab's_outermost_atom_A": 1.44, "most_displaced_atom_of_the_slab": "Mg, by 0.14 Å", "adatom's_Bader_charge_e": -0.54, "adatom's_Hirshfeld_moment_muB": 2.02, "cell's_moment_muB": 1.97, "change_in_the_work_function_eV": -0.18, "adatom's_rough_share_of_the_motion_along_the_path": 0.93, "atoms_around_the_adatom_A": "Co 0.00 0.00 0.00; Ta -0.80 0.03 -2.21; Mg 2.14 -0.06 -1.54; Ta 0.25 -2.56 -1.86; Ta 1.15 2.63 -2.07; Ta -1.69 2.72 -1.90; Mg -3.57 -0.02 -1.32"}, "saddle of the exchange": {"energy_over_the_lowest_site_eV": 1.089, "nearest_neighbours_A": "1 Ta at 2.26, 1 Ta at 2.30, 1 Mg at 2.41, 1 Ta at 2.45, 1 Ta at 2.60", "height_over_the_clean_slab's_outermost_atom_A": -0.06, "most_displaced_atom_of_the_slab": "Mg, by 1.06 Å, with its neighbours 2 Ta at 2.93, 2 Ta at 3.14, 1 Ta at 3.18 Å", "adatom's_Bader_charge_e": -1.38, "adatom's_Hirshfeld_moment_muB": 0.19, "cell's_moment_muB": 0.21, "change_in_the_work_function_eV": -0.07, "adatom's_rough_share_of_the_motion_along_the_path": 0.76, "atoms_around_the_adatom_A": "Co 0.00 0.00 0.00; Ta 0.77 2.04 -0.57; Ta -1.35 -1.77 -0.56; Mg 1.81 -1.59 0.14; Ta -2.11 1.18 -0.43; Ta -0.19 -0.05 -2.59; Ta 2.67 -0.07 -2.65; Ta 3.62 1.28 -0.42; Ta 0.78 -2.77 -2.63; Ta -1.10 2.63 -2.71; Ta -3.04 -0.13 -2.67"}, "end of the exchange": {"energy_over_the_lowest_site_eV": -1.399, "nearest_neighbours_A": "1 Mg at 2.44, 1 Ta at 2.49, 1 Ta at 2.55, 2 Ta at 2.61, 1 Ta at 2.75, 1 Ta at 2.77", "height_over_the_clean_slab's_outermost_atom_A": -0.91, "most_displaced_atom_of_the_slab": "Mg, by 1.59 Å, with its neighbours 1 Co at 2.44, 1 Ta at 3.07, 1 Ta at 3.12, 1 Ta at 3.13 Å", "place": "in the place of the atom that it pushed out", "adatom's_Bader_charge_e": -1.46, "adatom's_Hirshfeld_moment_muB": 1.03, "cell's_moment_muB": 1.32, "change_in_the_work_function_eV": -0.35, "atoms_around_the_adatom_A": "Co 0.00 0.00 0.00; Mg -0.42 -0.71 2.30; Ta 0.93 1.31 -1.91; Ta -0.98 -1.39 -1.90; Ta -0.94 2.41 0.32; Ta 2.59 -0.09 0.32; Ta -2.73 -0.03 0.30; Ta 0.90 -2.61 0.28; Ta -1.95 1.31 -1.94; Ta 1.90 -1.41 -1.94; Ta 1.87 2.64 0.38; Ta -1.90 -2.70 0.42; Ta -0.03 -0.05 -4.20"}, "other site 1": {"energy_over_the_lowest_site_eV": 0.625, "nearest_neighbours_A": "1 Ta at 2.37, 1 Mg at 2.51, 2 Ta at 2.59", "height_over_the_clean_slab's_outermost_atom_A": 1.04, "most_displaced_atom_of_the_slab": "Mg, by 0.74 Å", "adatom's_Bader_charge_e": -0.93, "adatom's_Hirshfeld_moment_muB": 1.57, "cell's_moment_muB": 1.45, "change_in_the_work_function_eV": -0.04, "atoms_around_the_adatom_A": "Co 0.00 0.00 0.00; Ta -0.98 -1.40 -1.65; Mg 1.40 1.99 -0.61; Ta -1.39 1.46 -1.62; Ta 1.84 -0.82 -1.62; Ta 0.12 0.17 -3.79"}}, "clean_surface": {"work_function_eV": {"r²SCAN+rVV10": 4.43, "PBEsol": 4.35, "RPBE": 4.15}, "top_layer's_d_band_centre_from_the_Fermi_level_eV": {"r²SCAN+rVV10": {"Ta": 1.16}}}, "free_atom": {"moment_muB": {"r²SCAN+rVV10": 3.0, "PBEsol": 3.0, "RPBE": 3.0}}, "notes_on_the_results": {"doubts": ["The methods give the adatom unlike spins at its lowest site, with 1.4 μB in r²SCAN+rVV10, 0.0 μB in PBEsol and 0.0 μB in RPBE."]}, "run_times": ["r²SCAN+rVV10 relaxation of a bulk metal in the DFT code (1 atoms): 12 s on 8 vCPUs (AMD EPYC).", "r²SCAN+rVV10 relaxation of a clean slab (64 atoms): 834 s on 16 vCPUs (AMD EPYC).", "search for sites and paths on the learned potential PET-OMat-S v1.0.0 (65 atoms): 722 s on 8 vCPUs (AMD EPYC).", "r²SCAN+rVV10 single points that steer the search in the DFT code, 8 runs (65 atoms): 30 to 39 s each on one H100.", "search for sites and paths on the learned potential PET-OMat-S v1.0.0, corrected to the DFT points so far (65 atoms): 315 s on 16 vCPUs (AMD EPYC).", "search for sites and paths on the learned potential PET-OMat-S v1.0.0, corrected to the DFT points so far, 3 runs (65 atoms): 296 to 401 s each on 8 vCPUs (AMD EPYC).", "r²SCAN+rVV10 points that settle a minimum, and its search for lower states, in the DFT code, 3 runs (65 atoms): 76 to 83 s each on one H100.", "r²SCAN+rVV10 points that settle a saddle, and its search for lower states, in the DFT code, 2 runs (65 atoms): 97 to 201 s each on one H100.", "r²SCAN+rVV10 single point of a clean slab, with the search for lower states, in the DFT code (64 atoms): 52 s on one H100.", "r²SCAN+rVV10 states of a free atom in the DFT code (1 atoms): 152 s on 8 vCPUs (AMD EPYC).", "r²SCAN+rVV10 single points for the adatom's vibrations in the DFT code, 2 runs (65 atoms): 64 to 103 s each on one H100.", "PBEsol relaxation of a bulk metal in the DFT code (1 atoms): 8 s on 8 vCPUs (AMD EPYC).", "PBEsol relaxation of a clean slab, 2 runs (64 atoms): 61 to 2,555 s each on 16 vCPUs (Intel Xeon, Intel Xeon 6975P-C).", "PBEsol single point of a clean slab, with the search for lower states, in the DFT code (64 atoms): 708 s on 16 vCPUs (Intel Xeon 6975P-C).", "PBEsol states of a free atom in the DFT code (1 atoms): 26 s on 8 vCPUs (AMD EPYC).", "PBEsol points that settle a minimum, and its search for lower states, in the DFT code (65 atoms): 50 s on one H100.", "PBEsol points that settle a saddle, and its search for lower states, in the DFT code, 2 runs (65 atoms): 59 to 63 s each on one H100.", "RPBE relaxation of a bulk metal in the DFT code (1 atoms): 9 s on 8 vCPUs (AMD EPYC).", "RPBE relaxation of a clean slab, 2 runs (64 atoms): 75 to 784 s each on 16 vCPUs (AMD EPYC 9755, Intel Xeon 6975P-C).", "RPBE single point of a clean slab, with the search for lower states, in the DFT code (64 atoms): 1,099 s on 16 vCPUs (Intel Xeon).", "RPBE states of a free atom in the DFT code (1 atoms): 30 s on 8 vCPUs (AMD EPYC).", "RPBE points that settle a minimum, and its search for lower states, in the DFT code (65 atoms): 54 s on one H100.", "RPBE points that settle a saddle, and its search for lower states, in the DFT code, 2 runs (65 atoms): 64 to 84 s each on one H100."]}